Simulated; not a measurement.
{"formula": "La5Ga2Al", "space_group": "I4/mcm", "property": "plasma frequency and Fermi velocity", "method": {"name": "r²SCAN", "program": "The DFT code and BoltzTraP2 26.3.1", "known_error": "In our tests on 28 metals, its plasma frequencies missed the measured ones by 13% in the median and were mostly too high, most of all in the magnets Fe and FeSn, at 1.7 and 2.6 times the measured."}, "notes": ["BoltzTraP2 interpolated the bands from 728 irreducible k-points. The sums over the Fermi surface are at 300 K, without spin–orbit coupling. The plasma frequency is Drude's, unscreened. All electrons are taken to have one mean free path λ, which isn't calculated. Correlations that make electrons heavier are left out.", "These are the figures of the magnetic order that is given, and can change much with that order."], "caution": "The crystal's structure or ground state is in some doubt; see the notes after the results.", "structure": {"cell": {"a": 8.162, "c": 14.659}, "sites": [["La", "4c", 0, 0, 0], ["La", "16l", 0.1766, 0.6766, 0.1494], ["Ga", "8h", 0.3862, 0.8862, 0], ["Al", "4a", 0, 0, 0.25]], "relaxed_in": "r²SCAN", "starting_structure": "a calculated one from the Alexandria database"}, "values": {"plasma_frequency_eV": 1.83, "rms_fermi_velocity_1e5_m_per_s": 1.91, "resistivity_times_mean_free_path_1e-16_ohm_m2": 31.8, "lowest_plasma_frequency_eV": 1.34, "highest_plasma_frequency_eV": 2.03, "resistivity_times_mean_free_path_along_best_axis_1e-16_ohm_m2": 26.8, "resistivity_times_mean_free_path_along_worst_axis_1e-16_ohm_m2": 51.2, "spin_polarisation_of_current_percent": 6}, "ground_state": {"method": "r²SCAN", "program": "dft", "energy_above_hull_meV_per_atom": 25, "magnetic_order": "ferromagnetic", "kind_of_order_is_decided_in_this_method": false}, "notes_on_the_results": {"notes": ["The plasma frequency is 2.03 eV in the ab plane and 1.34 along c, with a root mean square of 1.83.", "The resistivity times λ is 26.8 × 10⁻¹⁶ Ω m² in the ab plane and 51.2 along c, with a harmonic mean of 31.8.", "The mean plasma frequency is 1.33 eV for the majority spin and 1.25 eV for the minority spin, which add in squares. In these sums the two spins have 0.51 and 0.56 states per eV and atom, with root-mean-square velocities of 2.02 and 1.81 × 10⁵ m/s. With one relaxation time, the current's spin polarisation is 6%, in favour of the majority spin.", "The remaining notes are on the crystal's structure and ground state.", "DFT often gives a metal weak moments that the real one lacks, so this one's may not be real."]}, "run_times": {"this_property": ["r²SCAN single point with band energies, 10 runs (16 atoms, 200 k-points, spin-polarised): from 40 s (bands at 22 k-points) to 2.3 min (bands at 320 k-points) on 16 vCPUs (AMD EPYC), summing to 17 min.", "BoltzTraP2, band interpolation and Boltzmann transport, 5 runs (16 atoms, 25 bands): from 6 s (22 irreducible k-points) to 16 s (728 irreducible k-points) on 4 vCPUs (Intel Xeon), summing to 42 s.", "Together these used 4.5 vCPU-hours."]}}